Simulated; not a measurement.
{"material": "Nb(110) on ScN(001) (rock salt structure)", "family": "metal films on covalent crystals", "design": {"metal": "Nb(110)", "substrate": "ScN(001)"}, "interface": "Nb(110) on ScN(001) (rock salt structure)", "metal_structure": "bcc", "model": "A clean film on a clean face, at 0 K. It is strained to a common cell with at least six of its atoms to a layer, and never to a smaller one or a multiple of that, even where the two lattices match, so it usually meets the face at many different sites. The work of adhesion is the work to part them, or twice the metal's surface energy if that is less. The contact angle follows from it by the Young–Dupré equation.", "method": "r²SCAN+rVV10 with PAW at 450 eV, in the DFT code. The learned potential PET-MAD searched for the face's reconstruction and the film's placing, and DFT relaxed the lowest that it found, with the ceramic's lower half held and the film's outer layers rigid. There is no dipole correction. Each material's crystal and surface energy, and an insulator's band edges, were calculated once beforehand, and aren't among this design's timed runs.", "check_against_measurements": {"summary": "This method failed its check. The work of adhesion was compared with published wetting, mostly read at second hand. Nearly all is of liquid drops, whose works were divided by 0.78, the median ratio of the liquids' measured tensions to the calculated surface energies. On 27 pairs, changes were 0.65 J/m² off, where 0.45 was allowed and predicting none gives 0.61, and the values were 0.7 J/m² too high on average, perhaps because the measured faces were oxidised. Changes of metal on one crystal were 0.44 off, against 0.70, and changes of crystal 0.92, against 0.36. The angle was not scored, and the height and the barrier are unchecked. Only six of the listed crystals were compared, and no film of Sb, Bi or a compound.", "properties": {}}, "warnings": ["A barrier below about 1 eV may be no barrier at all, since r²SCAN's Fermi level stops near its own conduction edge, which lies up to 0.8 eV below HSE06's."], "caution": "Some of these results are doubtful; see the notes after them.", "work_of_adhesion_J_per_m2": 1.96, "work_to_part_J_per_m2": 1.96, "work_to_part_before_sides_relax_J_per_m2": 3.54, "work_to_part_by_PET_MAD_J_per_m2": 1.69, "given_back_as_sides_relax_J_per_m2": {"film": 0.69, "ceramic": 0.89}, "contact_angle_degrees": 102, "metal_surface_energy_J_per_m2": 2.48, "ceramic_surface_energy_mean_of_both_faces_J_per_m2": 1.58, "first_layer_above_highest_ceramic_atom_angstrom": 1.67, "first_layer_to_nearest_ceramic_atom": {"Nb–Sc": {"least_angstrom": 2.76, "mean_angstrom": 2.9, "film_atoms": 12, "film_atoms_near_the_least": 12, "near_means_within_angstrom": 0.35}, "Nb–N": {"least_angstrom": 2.17, "mean_angstrom": 2.45, "film_atoms": 12, "film_atoms_near_the_least": 10, "near_means_within_angstrom": 0.35}}, "in_the_top_angstrom_of_a_cell_of_the_bare_face": "1 N and 1 Sc", "area_angstrom2": 90.7, "film_principal_strains": [-0.001, -0.0149], "angle_as_laid_between_film_shortest_in_plane_bond_and_face_shortest_repeat_degrees": 21.8, "k_mesh": [4, 2, 1], "electron_barrier_with_HSE06_edges_eV": -0.48, "ceramic_HSE06_gap_on_its_mesh_eV": 0.91, "barrier_range_over_the_middle_atoms_eV": 0.69, "barrier_definition": "The bulk's HSE06 conduction edge, lined up on the electrostatic potential at the slab's middle atoms, less the slab's r²SCAN+rVV10 Fermi level. The range is the span of those atoms' line-ups. That span is between single sites of a thin, relaxed slab, and isn't the mean's error. In 173 test designs the innermost atoms alone moved the mean by at most about 0.25 eV.", "bulk_HSE06_and_r2SCAN_edges_seconds_on_16_CPUs": 4, "crystals": ["ScN is indexed in Fm-3m, with a = 4.489 Å, as DFT relaxed it. It started from the Crystallography Open Database's entry 1539297, which PET-MAD relaxed first."], "structure_relaxed_by_PET_MAD": {"cell_angstrom": [[3.174, 6.349, 0.0], [-12.697, 3.174, 0.0], [0.0, 0.0, 27.251]], "elements": ["Sc", "Sc", "Sc", "Sc", "Sc", "Sc", "Sc", "Sc", "Sc", "N", "N", "N", "N", "N", "N", "N", "N", "N", "Sc", "Sc", "Sc", "Sc", "Sc", "Sc", "Sc", "Sc", "Sc", "N", "N", "N", "N", "N", "N", "N", "N", "N", "Sc", "Sc", "Sc", "Sc", "Sc", "Sc", "Sc", "Sc", "Sc", "N", "N", "N", "N", "N", "N", "N", "N", "N", "Sc", "Sc", "Sc", "Sc", "Sc", "Sc", "Sc", "Sc", "Sc", "N", "N", "N", "N", "N", "N", "N", "N", "N", "Nb", "Nb", "Nb", "Nb", "Nb", "Nb", "Nb", "Nb", "Nb", "Nb", "Nb", "Nb", "Nb", "Nb", "Nb", "Nb", "Nb", "Nb", "Nb", "Nb", "Nb", "Nb", "Nb", "Nb", "Nb", "Nb", "Nb", "Nb", "Nb", "Nb", "Nb", "Nb", "Nb", "Nb", "Nb", "Nb", "Nb", "Nb", "Nb", "Nb", "Nb", "Nb", "Nb", "Nb", "Nb", "Nb", "Nb", "Nb"], "positions_angstrom": [[-7.936, 4.761, 5.506], [-7.936, 7.936, 5.506], [-4.761, 4.761, 5.506], [-4.761, 7.936, 5.506], [-1.587, 4.761, 5.506], [-4.761, 1.587, 5.506], [-11.11, 4.761, 5.506], [1.587, 4.761, 5.506], [-1.587, 1.587, 5.506], [-9.523, 3.175, 5.5], [-9.523, 6.349, 5.5], [-6.349, 3.175, 5.5], [-6.349, 6.349, 5.5], [-3.174, 3.175, 5.5], [-3.174, 6.349, 5.5], [-0.0, 0.0, 5.5], [-0.0, 3.175, 5.5], [-0.0, 6.349, 5.5], [-9.523, 3.174, 7.69], [-9.523, 6.349, 7.69], [-6.349, 3.174, 7.69], [-6.349, 6.349, 7.69], [-3.174, 3.174, 7.69], [-3.174, 6.349, 7.69], [0.0, 0.0, 7.69], [0.0, 3.174, 7.69], [0.0, 6.349, 7.69], [-7.936, 4.762, 7.69], [-7.936, 7.936, 7.69], [-4.762, 4.762, 7.69], [-4.762, 7.936, 7.69], [-1.587, 4.762, 7.69], [-4.762, 1.587, 7.69], [-11.11, 4.762, 7.69], [1.587, 4.762, 7.69], [-1.587, 1.587, 7.69], [-7.931, 4.771, 9.812], [-7.936, 7.934, 9.931], [-4.742, 4.765, 9.926], [-4.765, 7.95, 9.926], [-1.591, 4.751, 9.921], [-4.753, 1.593, 9.917], [-11.113, 4.76, 9.812], [1.591, 4.748, 9.936], [-1.605, 1.592, 9.933], [-9.542, 3.217, 9.987], [-9.504, 6.306, 10.005], [-6.373, 3.204, 9.956], [-6.373, 6.341, 9.956], [-3.175, 3.177, 9.98], [-3.174, 6.355, 9.93], [0.028, 0.014, 9.957], [0.024, 3.146, 9.971], [0.001, 6.343, 9.927], [-9.581, 3.114, 12.149], [-9.48, 6.408, 12.18], [-6.314, 3.147, 12.089], [-6.252, 6.339, 12.122], [-3.19, 3.194, 12.231], [-3.158, 6.347, 12.082], [-12.76, 3.192, 12.107], [-0.041, 3.194, 12.13], [-0.013, 6.344, 12.07], [-7.863, 4.88, 12.937], [-7.937, 7.946, 12.316], [-4.73, 4.827, 12.231], [-4.809, 8.016, 12.191], [-1.524, 4.753, 12.226], [-4.822, 1.596, 12.219], [-11.096, 4.674, 12.926], [1.646, 4.713, 12.19], [-1.627, 1.533, 12.234], [-1.907, 1.056, 14.432], [-1.204, 5.001, 14.397], [-3.189, 3.264, 15.146], [-5.075, 1.387, 14.399], [-4.299, 5.645, 14.637], [-6.533, 4.008, 14.699], [-8.168, 1.826, 14.408], [-7.526, 6.691, 14.558], [-9.444, 4.746, 14.619], [-11.483, 2.914, 14.579], [-10.898, 7.904, 14.388], [0.418, 2.419, 14.758], [-0.462, 0.197, 16.981], [0.576, 4.751, 17.007], [-1.474, 2.843, 17.12], [-3.637, 0.954, 17.023], [-2.574, 5.512, 17.056], [-4.774, 3.601, 17.151], [-6.831, 1.691, 16.991], [-5.802, 6.252, 16.986], [-7.902, 4.364, 17.011], [-10.005, 2.516, 16.945], [-8.966, 7.086, 16.924], [-11.031, 5.216, 17.051], [-2.063, 0.575, 19.421], [-1.005, 5.072, 19.421], [-3.121, 3.22, 19.421], [-5.238, 1.368, 19.421], [-4.179, 5.865, 19.421], [-6.296, 4.013, 19.421], [-8.412, 2.162, 19.421], [-7.354, 6.659, 19.421], [-9.47, 4.807, 19.421], [-11.586, 2.955, 19.421], [-10.528, 7.452, 19.421], [0.053, 2.426, 19.421], [-0.476, 0.178, 21.751], [0.582, 4.675, 21.751], [-1.534, 2.823, 21.751], [-3.65, 0.971, 21.751], [-2.592, 5.468, 21.751], [-4.708, 3.617, 21.751], [-6.825, 1.765, 21.751], [-5.767, 6.262, 21.751], [-7.883, 4.41, 21.751], [-9.999, 2.559, 21.751], [-8.941, 7.056, 21.751], [-11.057, 5.204, 21.751]]}, "structure_relaxed_by_DFT": {"cell_angstrom": [[3.174, 6.349, 0.0], [-12.697, 3.174, 0.0], [0.0, 0.0, 27.251]], "elements": ["Sc", "Sc", "Sc", "Sc", "Sc", "Sc", "Sc", "Sc", "Sc", "N", "N", "N", "N", "N", "N", "N", "N", "N", "Sc", "Sc", "Sc", "Sc", "Sc", "Sc", "Sc", "Sc", "Sc", "N", "N", "N", "N", "N", "N", "N", "N", "N", "Sc", "Sc", "Sc", "Sc", "Sc", "Sc", "Sc", "Sc", "Sc", "N", "N", "N", "N", "N", "N", "N", "N", "N", "Sc", "Sc", "Sc", "Sc", "Sc", "Sc", "Sc", "Sc", "Sc", "N", "N", "N", "N", "N", "N", "N", "N", "N", "Nb", "Nb", "Nb", "Nb", "Nb", "Nb", "Nb", "Nb", "Nb", "Nb", "Nb", "Nb", "Nb", "Nb", "Nb", "Nb", "Nb", "Nb", "Nb", "Nb", "Nb", "Nb", "Nb", "Nb", "Nb", "Nb", "Nb", "Nb", "Nb", "Nb", "Nb", "Nb", "Nb", "Nb", "Nb", "Nb", "Nb", "Nb", "Nb", "Nb", "Nb", "Nb", "Nb", "Nb", "Nb", "Nb", "Nb", "Nb"], "positions_angstrom": [[-7.936, 4.761, 5.506], [-7.936, 7.936, 5.506], [-4.761, 4.761, 5.506], [-4.761, 7.936, 5.506], [-1.587, 4.761, 5.506], [-4.761, 1.587, 5.506], [-11.11, 4.761, 5.506], [1.587, 4.761, 5.506], [-1.587, 1.587, 5.506], [-9.523, 3.175, 5.5], [-9.523, 6.349, 5.5], [-6.349, 3.175, 5.5], [-6.349, 6.349, 5.5], [-3.174, 3.175, 5.5], [-3.174, 6.349, 5.5], [-0.0, 0.0, 5.5], [-0.0, 3.175, 5.5], [-0.0, 6.349, 5.5], [-9.523, 3.174, 7.69], [-9.523, 6.349, 7.69], [-6.349, 3.174, 7.69], [-6.349, 6.349, 7.69], [-3.174, 3.174, 7.69], [-3.174, 6.349, 7.69], [0.0, 0.0, 7.69], [0.0, 3.174, 7.69], [0.0, 6.349, 7.69], [-7.936, 4.762, 7.69], [-7.936, 7.936, 7.69], [-4.762, 4.762, 7.69], [-4.762, 7.936, 7.69], [-1.587, 4.762, 7.69], [-4.762, 1.587, 7.69], [-11.11, 4.762, 7.69], [1.587, 4.762, 7.69], [-1.587, 1.587, 7.69], [-7.937, 4.768, 9.816], [-7.936, 7.933, 9.933], [-4.749, 4.762, 9.927], [-4.766, 7.949, 9.928], [-1.592, 4.753, 9.921], [-4.755, 1.592, 9.918], [-11.11, 4.761, 9.82], [1.588, 4.746, 9.936], [-1.6, 1.595, 9.935], [-9.539, 3.216, 9.989], [-9.507, 6.308, 10.002], [-6.375, 3.2, 9.958], [-6.374, 6.342, 9.96], [-3.178, 3.18, 9.976], [-3.174, 6.355, 9.933], [0.027, 0.011, 9.96], [0.026, 3.149, 9.971], [-0.001, 6.34, 9.928], [-9.595, 3.12, 12.169], [-9.462, 6.393, 12.193], [-6.339, 3.157, 12.098], [-6.263, 6.353, 12.135], [-3.189, 3.2, 12.227], [-3.168, 6.351, 12.078], [-12.758, 3.18, 12.115], [-0.03, 3.17, 12.143], [-0.011, 6.347, 12.064], [-7.855, 4.899, 12.922], [-7.938, 7.944, 12.309], [-4.742, 4.833, 12.223], [-4.819, 8.016, 12.201], [-1.512, 4.752, 12.222], [-4.835, 1.596, 12.211], [-11.111, 4.66, 12.909], [1.655, 4.706, 12.199], [-1.632, 1.532, 12.203], [-1.928, 1.09, 14.417], [-1.203, 4.981, 14.38], [-3.228, 3.28, 15.181], [-5.058, 1.402, 14.362], [-4.276, 5.624, 14.623], [-6.519, 4.06, 14.702], [-8.164, 1.835, 14.443], [-7.526, 6.684, 14.586], [-9.442, 4.734, 14.635], [-11.482, 2.908, 14.599], [-10.926, 7.929, 14.378], [0.443, 2.377, 14.807], [-0.453, 0.201, 16.975], [0.568, 4.729, 17.013], [-1.463, 2.844, 17.113], [-3.629, 0.946, 16.988], [-2.572, 5.507, 17.039], [-4.788, 3.616, 17.135], [-6.812, 1.692, 16.986], [-5.802, 6.246, 16.99], [-7.904, 4.356, 17.007], [-10.006, 2.496, 16.958], [-8.983, 7.087, 16.918], [-11.016, 5.197, 17.06], [-2.06, 0.569, 19.355], [-1.002, 5.066, 19.355], [-3.118, 3.214, 19.355], [-5.234, 1.363, 19.355], [-4.176, 5.86, 19.355], [-6.293, 4.008, 19.355], [-8.409, 2.156, 19.355], [-7.351, 6.653, 19.355], [-9.467, 4.801, 19.355], [-11.583, 2.95, 19.355], [-10.525, 7.447, 19.355], [0.056, 2.421, 19.355], [-0.473, 0.172, 21.685], [0.585, 4.669, 21.685], [-1.531, 2.818, 21.685], [-3.647, 0.966, 21.685], [-2.589, 5.463, 21.685], [-4.705, 3.611, 21.685], [-6.822, 1.759, 21.685], [-5.764, 6.256, 21.685], [-7.88, 4.405, 21.685], [-9.996, 2.553, 21.685], [-8.938, 7.05, 21.685], [-11.054, 5.198, 21.685]]}, "notes_on_the_results": {"known_limit": "The size of a negative barrier is unsure. Such a value says only that this method finds no barrier, with r²SCAN+rVV10's Fermi level above even HSE06's bulk conduction edge. Electrons can then enter the ceramic and bend its bands over 1 to 3 nm, so the value depends on the depth at which it's read, which here is the middle of a thin slab. On TiO₂ and titanates, and less so on NaTaO₃ and WO₃, a negative value may come more from the line-up than from bending, as it depends on which atoms place the edge. Which atoms place the edge correctly wasn't established.", "warnings": ["The ceramic's top, from which the height is taken, is at its highest N, and 0.79 Å above the bare face's. Of the atoms in its outer 1 Å, 3 of 9 N have risen by 0.17 to 0.79 Å. The rest have kept their heights within 0.1 Å.", "With so narrow a gap in HSE06, the slab probably has next to none in r²SCAN, so the barrier means little."]}, "run_times": ["search of a film's placings with PET-MAD (120 atoms): 70 s on 16 vCPUs (AMD EPYC).", "r²SCAN+rVV10 relaxation of a slab, 5 runs (48 to 120 atoms): 56 to 511 s each on 16 vCPUs (Intel Xeon).", "r²SCAN+rVV10 levels of a slab (120 atoms): 104 s on 16 vCPUs (Intel Xeon)."]}